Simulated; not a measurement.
{"film": "amorphous In–Ga–Zn oxide (In:Ga:Zn = 3:1:1)", "defect": "a doubly ionised oxygen vacancy", "series": "Oxygen vacancies in whole cells of amorphous In–Ga–Zn oxides, from film to film", "method": "Plane-wave PAW DFT in our DFT code, at the one k-point (¼, ¼, ¼) and at the film's own fixed lattice. r²SCAN found the structures, with the middle of a smooth cutoff at 330 eV in the searches and then at 540 eV. HSE06, DD-PBE0 and HISS are single points at those structures, at 510 eV. DD-PBE0 has 1/ε∞ = 0.26 of exact exchange, by the film's calculated ε∞, and HISS is a double range-separated hybrid. An even number of electrons was relaxed without spin, and then tested for a lower magnetic state in r²SCAN, but not in the hybrids. \"HSE06, relaxed\" has each structure converged again in HSE06. The search alone was at the k-point (½, ½, ½). A site is named by the metals about its O in the perfect film. A vacancy's site is the O's place that is left over when all O are matched to those by the least movement. The vacancy was relaxed at every O, and again with each near O halfway into it. Further starts came from a learned potential, which relaxed nine hard shakes at every O, and annealed the 16 lowest sites for 16 ps at up to 900 K. The neutral vacancy was relaxed at every O and about the lowest ionised forms, with metals drawn together, but had no anneal of its own, which may raise the level. A neutral form counts only if it keeps its electrons, though one that gives them to the conduction band may lie lower. A minimum or a hop wasn't kept if its atoms that move over 0.5 Å (16 or more, for a neutral form) form a chain across the cell, and so join their own images. A glass can relax for good when it's disturbed. So at low or limiting minima the defect was undone and the film relaxed, and any gain of over 0.05 eV was added back there, and at each minimum that is nearer to that film than to the first. That test can miss a gain, so a low site may still owe some of its depth to one. It can also find a gain that a form hadn't taken, which puts that form too high. A vacancy's O was put back in its own place and in other holes, 24 of them for the lowest sites. Hops between those minima were then tried in rounds, the likeliest to carry the flow first, by nudged elastic bands, and each saddle was converged and relaxed down both sides. It gets the lesser of their gains, and lies no lower than either. A converged elastic band also joins its own ends, at its top, and a low one that failed to was run longer, with twice the images. A band can step over a narrow saddle or a gain, or pass through a minimum or a hop that spans the cell, and so may join its ends too low. A minimum's chain across the cell was counted from the first film. But once the search had ended, up to two refused minima of charge +2 were tested further, if they lay over 0.05 eV under the lowest and had no chain as counted from a film that had relaxed for good. Each was kept if it stayed that low after more tests for a gain, and also after allowing for its change against plain vacancies in a cell four times as large. A gain that those tests found was also added back at any kept minimum that is nearer to its film than to every earlier one. The long-range barrier is the top of the lowest way that was found from a site to its own periodic image, over the cell's lowest site, without the zero-point energy. The diffusivity D is that of one defect in equilibrium on the whole periodic network, as the mean of three axes. The search aims at the lowest way in any direction, so D is often that of one channel, which repeats from cell to cell. Rates are from harmonic transition-state theory with quantum modes and no thermal expansion, times Skodje and Truhlar's tunnelling factor for a parabolic barrier. A prefactor is one saddle's rate divided by exp(−barrier/kT), so it includes the zero-point energy, which the barrier leaves out. Every method's rate has r²SCAN's prefactor, in which any other mode within 15 cm⁻¹ of zero counts as 15. The modes are the whole cell's, at the search's settings. A site's share of the time includes its vibrations' free energy, and a rate from the lowest site counts only for that site's share. Only the sites and saddles that matter most were converged at 540 eV, and have their own hybrids and modes. The rest keep the search's energies, moved as those moved on average, though a hybrid can reorder them by a few tenths of an eV. A linear fit of ours, of the hybrids' energies to interatomic distances, then picked any further minima of charge +2 that a hybrid might put under the lowest, and up to three of those were converged too. One was passed over if it lay in another relaxed film, or if its own or a neighbour's undoing showed a gain in r²SCAN, or by that fit one of over half its depth in a hybrid. No value is the fit's. It also picked saddles to converge, where their assumed heights made a hybrid's way across seem too low or too high. A step's free energy is never taken as lower than that of either end. Where unconverged minima more than halved D in that way, the weightiest were converged too. A missed hop would make D too low, and a missed deeper site too high. A real film also has rarer and deeper sites than one cell, and other defects that trap, so fewer defects should move more slowly there. A formation energy has the Fermi level at the same method's conduction edge, with the atoms at rest, counts O from ½O₂ and H from ½H₂, and has Kumagai and Oba's correction for a charge's images, as the mean over the cell's converged structures at that charge. The level is the Fermi level at which the lowest forms that were found at the two charges tie, wherever they lie in the cell. It's counted from that edge, so one in the gap is negative. D is the vacancy's, as the net flow of O that it carries, and not a tracer's. D at the edge is for the Fermi level at the conduction edge, if the ionised vacancy freely becomes the cell's lowest neutral one, which is assumed not to move. That one's hops would raise it, and a lower neutral form would lower it. It leaves out the charge +1, and the change in vibrations between those two. In, Ga and Zn count as bonded to O within 2.65, 2.35 and 2.5 Å, and to H within 2.45, 2.2 and 2.25. A bond to O is broken or made if it passes that by 0.15 Å on both sides. Each quantity is over those cells that have it. Without the gains that were added back, r²SCAN's mean barrier in the search would be 1.41 eV and not 1.35.", "film's_making": "The film is modelled by 8 cubic, periodic and stoichiometric cells of 168 atoms, with no surface and no hydrogen of their own. A learned potential cooled each from a melt, at 10 K/ps from 1,900 to 700 K, at no pressure. r²SCAN relaxed the cells to zero pressure, though a cube keeps a shear stress of about 1 GPa, and aged them: it put a vacancy (neutral, and +2) or a proton at each O, or a hydride beside each metal atom, relaxed, undid that and relaxed again, and kept any form that was over 0.04 eV lower with no O–O or metal–metal bond. A wider search can still find lower ones. A sputtered or ALD film isn't made so, and its structure may differ.", "known_errors": {"sites": "In six cells of different compositions, r²SCAN's search for the ionised vacancy went on with more starts at every O, about 65% more hops and a longer anneal at 1,000 K, which lowered the lowest site in two, by 0.05 and 0.15 eV (2 and 10% of the long-range barrier). None of those cells was of lowered density. A minimum that is nearer to several relaxed films than to the first takes the greatest of their gains, which may be too much. At the search's own sites every method takes r²SCAN's gain, which the lowest has in about a third of the cells. Some of a site's depth in a hybrid may be a gain of the film's that r²SCAN lacks. The remaining tests were of defects at single sites in such films. Forms in five compositions were relaxed again in cells eight times as large, in r²SCAN at the lower cutoff and with no new search. Some bare vacancies then gave their electrons to the band, and fell by 0.4 to 1.5 eV (30% of r²SCAN's gap or more), so the small cell can hold forms that a film wouldn't. They were all three neutral ones whose filled level lay within 0.3 eV of the conduction edge, three of 13 from there to 0.7, and seven of nine at +1 within 0.6, but none of 13 deeper forms. With electrons kept at the defect, 39 levels moved by 0.05 eV (root mean square; 4% of that gap), and 81 formation energies by 0.06, but 20 others, in which more than five atoms move over 0.5 Å, by 0.18 (15%). At the same structures, 16 r²SCAN levels differed in VASP by 0.04 eV, and 40 formation energies by 0.07 (root mean squares; 3 and 5% of the gap). From each method's conduction edge, 29 levels lay on average 0.57 eV higher in r²SCAN than in the RPA with G₀W₀'s edge, and 0.40 higher in HSE06 (19 and 14% of G₀W₀'s gap). DD-PBE0's and HISS's differed from the RPA's by 2 and 5% of it (root mean squares), though their gaps are 17% wider.", "diffusion": "An ionised vacancy's change fills much of so small a cell, so one cell's figures are rough. In six cells of different compositions, r²SCAN's search went on with more starts at every O, about 65% more hops and a longer anneal at 1,000 K. That found a lower way across in three, by 0.10 to 0.32 eV, and moved the barrier by 0.13 eV (root mean square; 9%) and D at 300 °C by 0.9 of a decade. In 12 cells the lowest site and the two weightiest saddles were converged again in a cell eight times as large, in r²SCAN at the lower cutoff and with no new search. The heights of 19 saddles moved by 0.27 eV (root mean square; 19% of the mean barrier), and by up to 0.8, while 5 didn't converge. None of those cells was of lowered density. A minimum that is nearer to several relaxed films than to the first takes the greatest of their gains, which may be too much. At the search's own sites every method takes r²SCAN's gain, which the lowest has in about a third of the cells. Some of a site's depth in a hybrid may be a gain of the film's that r²SCAN lacks. The remaining tests were of single hops in such films. At the full cutoff and with opposite finite differences, 12 hops' r²SCAN prefactors moved by 0.08 of a decade (root mean square; 20%), but the harmonic approximation itself wasn't tested. At the same structures, 31 r²SCAN barriers differed in VASP by 0.05 eV (root mean square; 6%). Against the RPA at the same structures, 36 barriers of defects with H were on average 12% lower in r²SCAN, and 7 to 8% in HSE06 and DD-PBE0, while HISS's scattered by 12%. For 24 of bare vacancies, the root mean square difference was 5% in HSE06 and DD-PBE0, 10% in r²SCAN and 14% in HISS."}, "lab_check": {"sites": "We found no measured thermodynamic level or formation energy of this defect in an amorphous film, so those and their trends with composition are unchecked. In crystalline ZnO, each method makes the vacancy deep, with no stable +1 charge, as is observed. Its filled level's depth there was 32% (1.0 eV) less than its absorption peak's energy in HSE06, which misses our bar of 0.8 eV, and 9 to 11% less in DD-PBE0 and HISS. With no bar set, 53 neutral vacancies' filled levels in amorphous InGaZnO₄ were compared with the mean optical depths of states in two sorts of transistor, which were put down to vacancies only by comparison with DFT. On average HSE06's were 17 and 31% too shallow, DD-PBE0's 36 and 13% too deep, and HISS's within 15%. HSE06's gap of amorphous InGaZnO₄ is 21% under measured ones, and DD-PBE0's and HISS's are 8 to 9% over.", "diffusion": "We found no measured barrier or rate that is known to be this defect's, so these values are unchecked. Models of films' anneals and transistors' drift that were built on like calculations have missed their tests against measurements."}, "density_g/cm³": 6.27, "cells": 8, "the level (+2/0) between a cell's lowest forms, from the conduction edge, in eV": {"cells": 8, "mean": {"r²SCAN": 0.59, "HSE06": 0.45, "DD-PBE0": 0.11, "HISS": 0.19, "HSE06, relaxed": 0.41}, "standard_deviation": {"r²SCAN": 0.23, "HSE06": 0.23, "DD-PBE0": 0.24, "HISS": 0.24, "HSE06, relaxed": 0.23}, "least": {"r²SCAN": 0.35, "HSE06": 0.17, "DD-PBE0": -0.18, "HISS": -0.18, "HSE06, relaxed": 0.14}, "most": {"r²SCAN": 0.98, "HSE06": 0.85, "DD-PBE0": 0.52, "HISS": 0.58, "HSE06, relaxed": 0.81}, "note": "In 1 of those cells it rests on a trap that is shallow in r²SCAN, and half or more of such forms ionised in a larger cell."}, "a cell's lowest formation energy at charge +2, with the Fermi level at the conduction edge, in eV": {"cells": 8, "mean": {"r²SCAN": 1.43, "HSE06": 1.51, "DD-PBE0": 2.21, "HISS": 2.42, "HSE06, relaxed": 1.59}, "standard_deviation": {"r²SCAN": 0.34, "HSE06": 0.38, "DD-PBE0": 0.38, "HISS": 0.39, "HSE06, relaxed": 0.37}, "least": {"r²SCAN": 0.84, "HSE06": 0.88, "DD-PBE0": 1.58, "HISS": 1.83, "HSE06, relaxed": 0.97}, "most": {"r²SCAN": 1.93, "HSE06": 2.05, "DD-PBE0": 2.76, "HISS": 3.09, "HSE06, relaxed": 2.11}}, "a cell's lowest formation energy at charge 0, with the Fermi level at the conduction edge, in eV": {"cells": 8, "mean": {"r²SCAN": 2.61, "HSE06": 2.4, "DD-PBE0": 2.43, "HISS": 2.8, "HSE06, relaxed": 2.4}, "standard_deviation": {"r²SCAN": 0.17, "HSE06": 0.14, "DD-PBE0": 0.14, "HISS": 0.12, "HSE06, relaxed": 0.14}, "least": {"r²SCAN": 2.38, "HSE06": 2.18, "DD-PBE0": 2.22, "HISS": 2.66, "HSE06, relaxed": 2.18}, "most": {"r²SCAN": 2.82, "HSE06": 2.59, "DD-PBE0": 2.62, "HISS": 3.0, "HSE06, relaxed": 2.59}}, "the long-range barrier at charge +2, in eV": {"cells": 8, "mean": {"r²SCAN": 1.35, "HSE06": 1.42, "DD-PBE0": 1.42, "HISS": 1.59, "HSE06, relaxed": 1.41}, "standard_deviation": {"r²SCAN": 0.26, "HSE06": 0.29, "DD-PBE0": 0.29, "HISS": 0.28, "HSE06, relaxed": 0.29}, "least": {"r²SCAN": 0.87, "HSE06": 0.91, "DD-PBE0": 0.92, "HISS": 1.1, "HSE06, relaxed": 0.9}, "most": {"r²SCAN": 1.69, "HSE06": 1.74, "DD-PBE0": 1.74, "HISS": 1.95, "HSE06, relaxed": 1.72}}, "D's activation energy from 100 to 400 °C, in eV": {"cells": 8, "mean": {"r²SCAN": 1.27, "HSE06": 1.37, "DD-PBE0": 1.38, "HISS": 1.57, "HSE06, relaxed": 1.35}, "standard_deviation": {"r²SCAN": 0.19, "HSE06": 0.29, "DD-PBE0": 0.29, "HISS": 0.27, "HSE06, relaxed": 0.28}, "least": {"r²SCAN": 0.93, "HSE06": 0.84, "DD-PBE0": 0.85, "HISS": 1.07, "HSE06, relaxed": 0.83}, "most": {"r²SCAN": 1.61, "HSE06": 1.71, "DD-PBE0": 1.71, "HISS": 1.96, "HSE06, relaxed": 1.71}}, "the formation energy at charge +2 at the top of the lowest way of hops across a cell, with the Fermi level at the conduction edge, in eV": {"cells": 8, "mean": {"r²SCAN": 2.78, "HSE06": 2.93, "DD-PBE0": 3.64, "HISS": 4.01, "HSE06, relaxed": 2.99}, "standard_deviation": {"r²SCAN": 0.27, "HSE06": 0.31, "DD-PBE0": 0.32, "HISS": 0.33, "HSE06, relaxed": 0.31}, "least": {"r²SCAN": 2.38, "HISS": 3.5}, "most": {"r²SCAN": 3.18, "HSE06": 3.31, "DD-PBE0": 4.01, "HISS": 4.36, "HSE06, relaxed": 3.37}}, "log10 of D, in cm²/s, at 100 °C": {"cells": 8, "mean": {"r²SCAN": -19.0, "HSE06": -19.7, "DD-PBE0": -19.8, "HISS": -21.9, "HSE06, relaxed": -19.5}, "standard_deviation": {"HSE06": 3.5, "DD-PBE0": 3.5, "HISS": 3.7, "HSE06, relaxed": 3.4}}, "log10 of D, in cm²/s, at 200 °C": {"cells": 8, "mean": {"r²SCAN": -15.4, "HSE06": -15.8, "DD-PBE0": -15.8, "HISS": -17.4, "HSE06, relaxed": -15.6}, "standard_deviation": {"r²SCAN": 2.0, "HSE06": 2.7, "DD-PBE0": 2.7, "HISS": 3.0, "HSE06, relaxed": 2.7}}, "log10 of D, in cm²/s, at 300 °C": {"cells": 8, "mean": {"r²SCAN": -13.0, "HSE06": -13.2, "DD-PBE0": -13.3, "HISS": -14.5, "HSE06, relaxed": -13.1}, "standard_deviation": {"r²SCAN": 1.7, "HSE06": 2.2, "DD-PBE0": 2.2, "HSE06, relaxed": 2.2}}, "log10 of D, in cm²/s, at 400 °C": {"cells": 8, "mean": {"r²SCAN": -11.3, "HSE06": -11.5, "DD-PBE0": -11.5, "HISS": -12.5, "HSE06, relaxed": -11.4}, "standard_deviation": {"r²SCAN": 1.5, "HSE06": 1.8, "DD-PBE0": 1.9, "HISS": 2.2, "HSE06, relaxed": 1.9}}, "log10 of D at the edge, in cm²/s, at 100 °C": {"cells": 8, "mean": {"r²SCAN": -19.0, "HSE06": -19.7, "DD-PBE0": -20.8, "HISS": -22.5, "HSE06, relaxed": -19.5}, "standard_deviation": {"HSE06": 3.5, "DD-PBE0": 2.6, "HISS": 3.0, "HSE06, relaxed": 3.4}}, "log10 of D at the edge, in cm²/s, at 200 °C": {"cells": 8, "mean": {"r²SCAN": -15.4, "HSE06": -15.8, "DD-PBE0": -16.5, "HISS": -17.8, "HSE06, relaxed": -15.6}, "standard_deviation": {"r²SCAN": 2.0, "HSE06": 2.7, "DD-PBE0": 2.1, "HISS": 2.4, "HSE06, relaxed": 2.7}}, "log10 of D at the edge, in cm²/s, at 300 °C": {"cells": 8, "mean": {"r²SCAN": -13.0, "HSE06": -13.2, "DD-PBE0": -13.8, "HISS": -14.8, "HSE06, relaxed": -13.1}, "standard_deviation": {"r²SCAN": 1.7, "HSE06": 2.2, "DD-PBE0": 1.8, "HISS": 2.1, "HSE06, relaxed": 2.2}}, "log10 of D at the edge, in cm²/s, at 400 °C": {"cells": 8, "mean": {"r²SCAN": -11.3, "HSE06": -11.5, "DD-PBE0": -11.9, "HISS": -12.7, "HSE06, relaxed": -11.4}, "standard_deviation": {"r²SCAN": 1.5, "HSE06": 1.8, "DD-PBE0": 1.6, "HISS": 1.9, "HSE06, relaxed": 1.9}}, "r²SCAN's_energy_at_charge_+2_after_a_plain_relaxation,_over_its_cell's_mean,_by_the_metals_about_the_O_eV": {"InGa2Zn": "-0.15, with a standard deviation of 0.74 over 11 sites", "InGa2": "-0.15, with a standard deviation of 0.93 over 36 sites", "InZn2": "-0.14, with a standard deviation of 0.73 over 8 sites", "In2Zn2": "-0.13, with a standard deviation of 0.64 over 48 sites", "In3": "-0.11, with a standard deviation of 0.58 over 82 sites", "In2Zn": "-0.10, with a standard deviation of 0.71 over 35 sites", "InGaZn2": "-0.09, with a standard deviation of 0.72 over 21 sites", "InZn3": "-0.08, with a standard deviation of 0.64 over 9 sites", "In2GaZn": "-0.08, with a standard deviation of 0.77 over 69 sites", "InGaZn": "-0.07, with a standard deviation of 0.80 over 40 sites", "In2Ga2": "-0.01, with a standard deviation of 0.65 over 23 sites", "In3Zn": "0.00, with a standard deviation of 0.63 over 102 sites", "In4": "0.07, with a standard deviation of 0.65 over 90 sites", "In3Ga": "0.08, with a standard deviation of 0.76 over 80 sites", "In2Ga": "0.19, with a standard deviation of 0.73 over 107 sites"}}